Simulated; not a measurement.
{"formula": "Sr2CuTe2F2", "space_group": "P-4m2", "property": "electric field gradients and quadrupole couplings", "method": {"name": "r²SCAN", "program": "dft", "known_error": "In our tests on 74 crystals, 83 quadrupole couplings of various elements lay typically 10% from the measured ones, and within 25% four times in five, though small ones can be far off."}, "notes": ["The gradients are for atoms at rest. Vzz is the tensor's principal value of largest size. A coupling is the size of eQVzz/h, for the isotope's tabulated quadrupole moment Q (Stone, IAEA, INDC(NDS)-0833, 2021). A site's number counts its element's sites in the structure's order.", "Spin–orbit coupling is left out, which can move the gradients at and beside Te. In our tests it moved some heavy elements' by next to nothing, and Bi's in Bi₂Se₃ by over half."], "caution": "Some of these results are doubtful; see the notes after them.", "structure": {"cell": {"a": 4.166, "c": 9.352}, "sites": [["Sr", "2g", 0, 0.5, 0.3537], ["Cu", "1a", 0, 0, 0], ["Te", "2g", 0, 0.5, 0.8392], ["F", "1c", 0.5, 0.5, 0.5], ["F", "1d", 0, 0, 0.5]], "relaxed_in": "r²SCAN", "starting_structure": "a calculated one from the Open Quantum Materials Database"}, "values": {"sites": {"Sr": {"Vzz_1e21_V_per_m2": 1.9, "asymmetry": 0.99, "isotope": "87Sr", "quadrupole_coupling_size_MHz": 14.0, "highest_NQR_line_MHz": 2.13}, "Cu": {"Vzz_1e21_V_per_m2": 2.5, "asymmetry": 0.0, "Vzz_axis": "along c", "isotope": "63Cu", "quadrupole_coupling_size_MHz": 13.3, "highest_NQR_line_MHz": 6.64}, "Te": {"Vzz_1e21_V_per_m2": -18.3, "asymmetry": 0.63}, "F1": {"Vzz_1e21_V_per_m2": 0.02}, "F2": {"Vzz_1e21_V_per_m2": 0.49, "asymmetry": 0.0}}}, "ground_state": {"method": "r²SCAN", "program": "dft", "energy_above_hull_meV_per_atom": 55, "magnetic_order": "none"}, "notes_on_the_results": {"notes": ["By Löwdin's projections, Cu's d orbitals hold 9.73 electrons, and dxy + dx²−y² − (dxz + dyz)/2 − dz² is +0.05, with z along the axis of Vzz. These counts move charge from anions to cations, so they compare only between sites with like neighbours, and to about 0.03 electron. A positive imbalance makes Vzz more positive, but uneven p orbitals, which aren't counted, often outweigh it.", "At Sr, Te, F1 and F2, a coarser mesh of k-points may change the gradient by up to a quarter, or by 0.04 × 10²¹ V/m² where it is small.", "At F1 the asymmetry comes out as 0.00. Only Vzz is given as a value, and it shows only that the gradient is near zero, since in a metal so small a one may be mostly the k-mesh's noise.", "Where the asymmetry is near 1, Vzz's sign and axis say little."]}, "run_times": {"this_property": ["r²SCAN single point with electric field gradients (7 atoms, 2,352 k-points): 17 s on 16 vCPUs (AMD EPYC).", "r²SCAN single point with electric field gradients (7 atoms, 1,152 k-points): 24 s on 4 vCPUs (AMD EPYC).", "r²SCAN single point (7 atoms, 576 k-points): 28 s on 4 vCPUs (AMD EPYC).", "Together these used 8.0 vCPU-minutes."]}}